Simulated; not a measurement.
{"formula": "Mg2TeS", "space_group": "P3m1", "property": "effective masses", "method": {"name": "r²SCAN+rVV10 without spin–orbit coupling or phonons, as the bare bands' conductivity masses, averaged over each edge's carriers at 300 K", "program": "The DFT code and BoltzTraP2 26.3.1", "known_error": "In our tests against HSE06 with spin–orbit coupling, r²SCAN's mean masses were 8% off for the electrons of 12 semiconductors and 13% off for the holes of nine, which were mostly too light."}, "notes": ["A carrier's mass is the harmonic mean over directions.", "The distance to the next band is the least at one k-point, among the states within 0.1 eV of the edge.", "Spin–orbit coupling on its heavy atoms can change the masses markedly.", "Spin–orbit coupling splits a degenerate valence top, and can make the holes' density-of-states mass lighter.", "The remaining notes are on the crystal's structure and ground state.", "The gap in r²SCAN+rVV10 is typically 20 to 30% too narrow, by our tests.", "With spin–orbit coupling a gap in r²SCAN+rVV10 is usually too narrow, so it needn't be nearer the real one than the gap without."], "caution": "The crystal's structure or ground state is in some doubt; see the notes after the results.", "values": {"electron_mass_mₑ": 0.27, "electron_masses_by_direction_mₑ": {"in the ab plane": 0.3, "along c": 0.24}, "electron_density_of_states_mass_mₑ": 0.27, "effective_density_of_conduction_states_at_300_K_per_cm3": 3.5e+18, "conduction_bottom_at": "Γ", "distance_to_the_next_conduction_band_eV": 2.16, "hole_mass_mₑ": 1.0, "hole_masses_by_direction_mₑ": {"in the ab plane": 0.71, "along c": 25}, "hole_density_of_states_mass_mₑ": 2.9, "effective_density_of_valence_states_at_300_K_per_cm3": 1.2e+20, "valence_top_at": "Γ", "distance_to_the_next_valence_band_eV": 0.0}, "structure": {"cell": {"a": 4.275, "c": 6.96}, "sites": [["Mg", "1a", 0, 0, 0], ["Mg", "1b", "1/3", "2/3", 0.4371], ["Te", "1a", 0, 0, 0.5984], ["S", "1b", "1/3", "2/3", 0.0867]], "relaxed_in": "r²SCAN+rVV10", "starting_structure": "a calculated one from the Open Quantum Materials Database"}, "ground_state": {"method": "r²SCAN+rVV10", "program": "dft", "energy_above_hull_meV_per_atom": 91, "magnetic_order": "none"}, "notes_on_the_results": {"notes": ["Two bands meet at the valence top.", "The remaining notes are on the crystal's structure and ground state.", "Another structure of this formula, one from Alexandria in space group I-42d, lies 35 meV per atom below the crystal."]}, "run_times": {"this_property": ["r²SCAN+rVV10 single point with band energies, 6 runs (4 atoms, 108 k-points): from 10 s (bands at 69 k-points) to 20 s (bands at 116 k-points) on 4 vCPUs (AMD EPYC), summing to 84 s.", "BoltzTraP2, band interpolation and Boltzmann transport (4 atoms, 3 bands, 400 irreducible k-points): 34 s on 4 vCPUs (AMD EPYC).", "Together these used 7.9 vCPU-minutes."]}}